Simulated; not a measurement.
{"formula": "Cd4Te3Se", "space_group": "Pmm2", "property": "point defect", "of": {"defect": "Se on Cd's site", "site": ["Cd", "1a", 0, 0, 0]}, "method": {"name": "DD-RSH-CAM supercell at one k-point, with the atoms held where r²SCAN+rVV10 left them after a search in PBEsol, and corrected for its size", "program": "VASP 6.6.1, with our DFT code for the band gap and the permittivities, and pydefect 0.10.1 for the correction", "known_error": "This sort of defect wasn't checked systematically, but donors' levels deeper than 0.1 eV were 0.4 eV from measured ones on average, and anion vacancies' 0.2 eV."}, "notes": ["Charges from +4 to −2 were calculated, in a supercell of 48 atoms whose images lie 11.1 Å apart. There, at one mean-value k-point, away from Γ, VASP relaxed 31 defect structures with PBEsol, and then, with r²SCAN+rVV10, the best at each charge that the defect held. A relaxation stops, often at its first step in the second functional, once it is predicted to gain under 4 meV more in the first or 8 meV in the second, and that gain is counted. One that runs out of steps may have up to 50 meV left. The size correction (after Kumagai and Oba) uses a static permittivity of 10.4 to 10.5 by axis. Of three sites it is on the one that is lowest at a charge of +4, by 0.24 and 0.42 eV in PBEsol. Its other charges were started only there, and on another site its levels may differ.", "Only the nearest neighbours are listed, so longer bonds may be left out.", "The remaining notes are on the crystal's structure and ground state.", "Without spin–orbit coupling, a narrow gap in r²SCAN+rVV10 of a compound of Sb, Te, Hg or Tl can be too wide as well as too narrow.", "With spin–orbit coupling a gap in r²SCAN+rVV10 is usually too narrow, so it needn't be nearer the real one than the gap without."], "caution": "Some of these results are doubtful; see the notes after them.", "structure": {"cell": {"a": 4.538, "b": 9.084, "c": 6.394}, "sites": [["Cd", "1a", 0, 0, 0], ["Cd", "1b", 0, 0.5, 0.0353], ["Cd", "2h", 0.5, 0.2618, 0.5], ["Te", "1c", 0.5, 0, 0.2603], ["Te", "2g", 0, 0.2581, 0.7595], ["Se", "1d", 0.5, 0.5, 0.2581]], "relaxed_in": "r²SCAN+rVV10", "starting_structure": "a calculated one from the Materials Project"}, "values": {"host_band_gap_eV": 1.78, "stable_charges": [2, 1, 0, -2], "further_charges_may_be_stable": true, "transition_levels": [{"charges": "+2/+1", "above_valence_band_eV": 0.19, "below_conduction_band_eV": 1.6}, {"charges": "+1/0", "above_valence_band_eV": 0.48, "below_conduction_band_eV": 1.3}, {"charges": "0/-2", "above_valence_band_eV": 1.54, "below_conduction_band_eV": 0.24}]}, "ground_state": {"method": "r²SCAN+rVV10", "program": "our DFT code", "energy_above_hull_meV_per_atom": 8, "magnetic_order": "none"}, "notes_on_the_results": {"notes": ["VASP then ran DD-RSH-CAM on five of the defect's structures and on the perfect cell, with the atoms held. Those are the states that were stable in r²SCAN or might become so, and the hybrid hasn't tested any other charge. The valence-band top is the perfect cell's highest level, moved by r²SCAN's step from its k-point to the true top, and the gap of 1.8 eV is DD-RSH-CAM's by our DFT code. These values leave out spin–orbit coupling, which narrows the ground state's gap by 0.21 eV. DD-RSH-CAM's share of exact exchange falls from 100% at short range to 14% at long range, which is the inverse of the crystal's electronic permittivity, and is half way between at 0.4 Å.", "As the Fermi level rises through the gap, the defect's charge goes from +2 to +1, then 0, then −2. (+2/+1) lies 0.19 eV above the valence-band top and 1.60 eV below the conduction-band bottom. (+1/0) lies 0.48 eV above the valence-band top and 1.30 eV below the conduction-band bottom. (0/−2) lies 1.54 eV above the valence-band top and 0.24 eV below the conduction-band bottom. It takes more than one electron at once, but there the charge −1 lies 0.05 eV higher, so near that a negative U isn't shown.", "Counting from the valence-band top, the study from r²SCAN+rVV10's energies, in HSE06's gap of 1.4 eV, has (+1/0) at 0.26 eV; (0/−2) at 1.24 eV. That puts (+1/0) 1.14 eV and (0/−2) 0.15 eV below HSE06's conduction-band bottom.", "At a charge of +2, it has 4 Te at 2.78 to 2.81 Å, where Cd had 4 Te at 2.81 Å. At a charge of +1, with one unpaired electron and 84% of the atoms' spin on one Te and one Se, it has 4 Te at 2.74 to 3.27 Å, where Cd had 4 Te at 2.81 Å, and lies 0.5 Å off the site. At a charge of 0, it has 3 Te at 2.74 to 2.78 Å, where Cd had 4 Te at 2.81 Å (of which 1 Te is now 3.58 Å away), and lies 1.0 Å off the site. At a charge of −2, it has 1 Cd at 2.63 Å and 2 Te at 2.64 to 2.97 Å, where Cd had 4 Te at 2.81 Å (of which 2 Te are now 3.74 to 3.88 Å away), and lies 1.9 Å off the site, and one Te atom has moved 1.2 Å away from the defect's site.", "That near the valence-band top, and at so high a charge, (+2/+1) may not lie in the gap at all, given the error of the correction for the cell's size. That near the conduction-band bottom, and at so high a charge, (0/−2) may not lie in the gap at all, given the error of the correction for the cell's size."]}, "run_times": {"this_property": ["Our DFT code, r²SCAN DFPT permittivity and Born charges with their ground state (8 atoms, 96 k-points, 576-point k-mesh for the density and further k-points of its own for the field's response): 66 s on 16 vCPUs (AMD EPYC).", "Our DFT code, RPA@r²SCAN dielectric matrix at one q-point with its ground state (8 atoms, 2 k-points, 1,100 empty bands, 150 eV screening cutoff): 11 s on 16 vCPUs (AMD EPYC).", "Our DFT code, DD-RSH-CAM single point (8 atoms, 72 k-points): 2.3 min on 16 vCPUs (Intel Xeon).", "Our DFT code, DD-RSH-CAM's screened stand-in single point with band energies (8 atoms, 72 k-points, bands at 1 k-point): 98 s on 16 vCPUs (AMD EPYC).", "Our DFT code, r²SCAN single point, 2 runs (8 atoms): 12 s (36 k-points) and 19 s (140 k-points) on 4 vCPUs.", "Our DFT code, r²SCAN single point with band energies, 3 runs (8 atoms): from 8 s (36 k-points, bands at 4 k-points) to 22 s (36 k-points, bands at 78 k-points) on 4 vCPUs, summing to 50 s.", "Our DFT code, HSE06 single point with band energies (8 atoms, 72 k-points, bands at 1 k-point): 98 s on 16 vCPUs (AMD EPYC).", "Our DFT code, r²SCAN DFPT Γ-point phonons, permittivity and Born charges with their ground state (8 atoms, 96 k-points, 350-point k-mesh for the density and further k-points of its own for the field's response): 18 min on 4 vCPUs (Intel Xeon 6975P-C).", "pydefect, finite-size charge corrections, 33 runs: 2 to 4 s each on 4 vCPUs, summing to 84 s.", "Its runs, timed or not, include those on the perfect crystal, and the semilocal search for the defect's structures."]}}